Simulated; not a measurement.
{"property": "adsorption energy beyond DFT", "adsorbate": "AlMe2Cl", "adsorbate_name": "chlorodimethylaluminium", "adsorbate_formula": "C2H6AlCl", "surface": "θ-TaN(0001), with a full layer of NH in the places of the next N", "series": ["Adsorption of the methylaluminium chlorides on θ-TaN(0001), with a full layer of NH in the places of the next N, changing the number of Cl", "Adsorption of compounds of Al on θ-TaN(0001), with a full layer of NH in the places of the next N, changing the ligands", "Adsorption of AlMe2Cl on NHx-ended nitrides, changing the nitride"], "definition": "The energy of the slab with one adsorbate, less those of the relaxed clean slab and the free adsorbate, so that a negative one means binding. It has no zero-point, thermal or spin–orbit term.", "slab": "The slab was cut from the bulk crystal, with 7 atomic layers, and Ta outermost on both sides. The lowest 3 are held at the bulk's places. Its cell has 48 Ta, 48 N and 12 H, and one adsorbate on one side, which is 1.12 per nm².", "structures": "A value beyond DFT is from single points on r²SCAN+rVV10's lattice and structures, and not at its own minimum. The structure with the adsorbate is the lowest found in which it stays whole, from poses that learned potentials proposed. Its Al is bonded to 1 N of the surface. It accepts 2 hydrogen bonds. Within the slab 1 Ta–H bond formed.", "methods": {"RPA": "Exact exchange and the RPA's correlation on PBEsol's orbitals, with PAW, cutoffs of 570 eV for the orbitals and 200 eV for the response, and the DFT code's own corrections for that cutoff and for the mesh. It takes the whole slab, without spin, in a cell 26 Å high, with a shifted 2×2 mesh, and the free adsorbate in a box. The slab has Fermi–Dirac smearing of 0.1 eV.", "the functionals": "Plane-wave PAW DFT, with a dipole correction and Gaussian smearing of 0.2 eV, extrapolated to none. r²SCAN+rVV10 relaxed the slabs at a cutoff of 570 eV with a shifted 2×2 mesh, and their energies are single points with a shifted 3×3 mesh. rev-vdW-DF2 and vdW-DF2 each relaxed the lowest structure and its references again, with no search of its own (so a looser form may be lower in it) and with the slab scaled to its own lattice, at 510 eV (570 for vdW-DF2). The free adsorbate is in a box, at Γ with 0.01 eV of smearing, relaxed from a conformer that the learned potential OrbMol chose. The DFT code's cutoffs are the middle of a smooth edge, and its single points have its search for lower electronic states. The slab's runs have no spin."}, "known_errors": {"beyond DFT": "This sort of face and adsorbate is unchecked against measurements. In tests of convergence alone, a finer mesh or a higher response cutoff moved the RPA by 0.01 eV (1%) on average.", "the functionals": "This sort of face wasn't checked against measurements. On others r²SCAN+rVV10 mostly bound small adsorbates too strongly, with mean errors of 23% for atoms, radicals and CO on bare metals, 31% for other molecules there and 41% on bare conducting compounds. Against the RPA on its own structures, on Cu, Ru, Mo and TiN, r²SCAN+rVV10 bound molecules more strongly by 0.42 eV on average (44%, in 38 cases), and atoms and radicals by 0.45 eV (12%, in 17). rev-vdW-DF2 did so by 21% and 13%. In 70 random cases, two searches that were at least as thorough as this one differed by over 0.05 eV in five (by up to 1.2 eV, or about 50%), and in a sixth only one of them found a minimum with the molecule whole. So a lower structure is missed in a few per cent or more. In 25 cases, 1.3 to 2 times the area moved the energy by 0.02 eV on average (1%), and 0.19 at most. On ten metallic faces two more held layers moved CO's and O's energies by 0.06 eV on average (2%), and by 0.13 at most."}, "notes": ["θ-TaN has the structure of WC, and isn't the usual hexagonal phase, ε. Barrier films are mostly cubic or amorphous. The full, ordered layer is an idealised ending.", "The energies count from a single molecule, but its vapour can be largely dimers or larger clusters, from which it would bind less strongly."], "adsorption_energy_eV": {"RPA": -0.97, "r²SCAN+rVV10": -1.23, "rev-vdW-DF2": -0.99, "vdW-DF2": -0.67}, "agreement": "All the methods agree on the sign.", "structure": {"about": "In Å, from the slab's nearest atom, with z along the outward normal.", "cell_ang": [[10.15, 0.0, 0.0], [-5.075, 8.79, 0.0], [0.0, 0.0, 32.0]], "adsorbate": ["Al -2.39 -0.93 1.14", "C -4.15 -0.54 1.95", "H -4.02 -0.67 3.02", "H -4.98 -1.20 1.66", "H -4.50 0.50 1.82", "C -1.02 0.29 1.87", "H -1.32 0.42 2.92", "H -0.95 1.30 1.45", "H -0.01 -0.12 1.91", "Cl -1.85 -2.96 1.90"], "nearest_atoms_of_the_slab": ["H 0.00 0.00 0.00", "H -5.13 -0.03 0.01", "N -2.52 -1.44 -0.78", "H -2.81 -2.36 -0.36", "H -2.57 1.54 0.03", "H -0.01 2.89 0.02", "H -5.12 -2.98 0.03", "H -2.52 -4.45 0.02", "H -0.09 -3.00 0.03", "N -5.13 -0.03 -1.00", "N -0.01 -0.03 -1.01", "N -2.58 1.44 -0.98", "N -0.04 2.89 -0.99", "H -5.13 2.93 0.02", "H -7.65 -1.48 0.02", "N -5.11 -2.97 -0.98", "N -2.58 -4.44 -0.99", "N -0.02 -2.97 -0.99", "H 2.50 1.44 0.02", "Ta -3.42 -0.06 -2.19", "Ta -0.89 1.41 -2.22", "Ta -0.88 -1.51 -2.20", "N -5.12 2.90 -0.99", "H -2.59 4.36 0.03", "N -7.65 -1.50 -0.99"]}, "run_times": ["the RPA on PBEsol's orbitals, in the DFT code, 2 runs (108 to 118 atoms): 184 to 194 s each on one H200.", "the RPA on PBEsol's orbitals, for the free adsorbate, in the DFT code (10 atoms): 28 s on one H100."]}